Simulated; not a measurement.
{"formula": "BaAu3In2", "space_group": "Cmcm", "property": "Mössbauer parameters", "of": {"nucleus": "197Au"}, "method": {"name": "r²SCAN", "program": "dft", "known_error": "Those of linear gold(I) were 11 to 38% too small, and those of square-planar gold(III) up to 1.9 mm/s off, most of all where the measured one is near zero."}, "notes": ["Spin–orbit coupling is left out, which can move the gradients at and beside Au and In. In our tests it moved some heavy elements' by next to nothing, and Bi's in Bi₂Se₃ by over half.", "The line was fitted to shifts from −1.47 to +2.45 mm/s, so one outside that range may be further off."], "caution": "Some of these results are doubtful; see the notes after them.", "structure": {"cell": {"a": 11.26, "b": 8.628, "c": 6.228}, "sites": [["Ba", "4c", 0, 0.1776, 0.25], ["Au", "4c", 0, 0.5771, 0.25], ["Au", "8g", 0.171, 0.8012, 0.25], ["In", "8e", 0.2986, 0, 0]], "relaxed_in": "r²SCAN", "starting_structure": "a calculated one from the Alexandria database"}, "values": {"sites": {"Au1": {"isomer_shift_mm_per_s": null, "quadrupole_splitting_mm_per_s": -1.33, "Vzz_1e21_V_per_m2": -12.3, "asymmetry": 0.28, "Vzz_axis": "along a"}, "Au2": {"isomer_shift_mm_per_s": null, "quadrupole_splitting_mm_per_s": -2.64, "Vzz_1e21_V_per_m2": -23.6, "asymmetry": 0.57, "Vzz_axis": "towards a neighbouring Au"}}}, "ground_state": {"method": "r²SCAN", "program": "dft", "energy_above_hull_meV_per_atom": 29, "magnetic_order": "none"}, "notes_on_the_results": {"notes": ["The parameters are for atoms at rest. Velocities are for the γ ray of 77.3 keV. The splitting has the sign of eQVzz, for the ground level's tabulated quadrupole moment Q of +547 mb (Stone, IAEA, INDC(NDS)-0833, 2021). A site's number counts its element's sites in the structure's order.", "At Au1 the isomer shift comes out as +3.05 mm/s.", "At Au1, a coarser mesh of k-points changes the quadrupole splitting by 0.08 mm/s.", "At Au2 the isomer shift comes out as +4.03 mm/s.", "By Löwdin's projections in the DFT code, Au1's d orbitals hold 9.66 electrons, and dxy + dx²−y² − (dxz + dyz)/2 − dz² is +0.07, with z along the axis of Vzz; Au2's d orbitals hold 9.68 electrons, and dxy + dx²−y² − (dxz + dyz)/2 − dz² is +0.06, with z along the axis of Vzz. These counts move charge from anions to cations, so they compare only between sites with like neighbours, and to about 0.03 electron. A positive imbalance makes Vzz more positive, but uneven p orbitals, which aren't counted, often outweigh it.", "The isomer shift is against a source in Pt, from the density at the nucleus by a straight line that is fitted to the measured shifts of 12 sites. It misses those by nearly a fifth of their range, so the shift isn't given as a value."]}, "run_times": {"this_property": ["r²SCAN single point with electric field gradients (12 atoms, 600 k-points): 72 s on 4 vCPUs (Intel Xeon).", "r²SCAN single point with electric field gradients on a coarser k-mesh as a check (12 atoms, 288 k-points): 62 s on 4 vCPUs (Intel Xeon).", "r²SCAN single point (12 atoms, 288 k-points): 19 s on 16 vCPUs (AMD EPYC).", "Together these used 14 vCPU-minutes."]}}